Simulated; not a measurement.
{"formula": "Na4TlY3O8", "space_group": "R-3m", "property": "orbital make-up of the electronic states", "method": {"name": "r²SCAN, with Löwdin's projections of the states", "program": "our DFT code", "known_error": "In our tests on 61 crystals, our DFT code and VASP agreed within 0.05 eV on a centre and 1 point on a share nine times in ten, but another choice of orbitals often changes a share by 10 to 60% of itself, and typically moves a centre by 0.1 eV, or by 0.3 for an early metal's d and 0.7 for a metal's p."}, "notes": ["Our DFT code projects the states on free atoms' orbitals, made orthogonal by Löwdin's method, and our own script averages over energy, so counts and shares are approximate.", "A shell's centre is the mean energy of the middle 80% of its filled states, over all its element's atoms, and its marks are the means around their 10% and 90% points. Its count includes its share of the bonds, so a formally empty shell has one too.", "What a shell has below the lowest energy that is counted, as in the 2s bands of N, O and F, is left out, so its count can be short.", "Energies are from the valence-band top, and states are counted down to −12 eV, or −17 for Tl 6s. A shell may have gaps between its marks, so its centre is a mean and needn't be a level. Weight in a distant band can pull a mark far out, and the centre too.", "The shares of the highest filled and the lowest empty state are means over any states that are degenerate with them. Those within 0.3 eV can differ, since a flatter band nearby can outweigh that state.", "The rest of the states lies in shells that aren't named, such as most elements' outer s, or in no orbital, as between the atoms. Most metals' empty p shells aren't projected on, so their neighbours' counts and shares take in part of that weight.", "The d shell of Y is wide enough to take in part of the neighbours' states, so its weight in the filled states can be too high.", "These states are calculated without spin–orbit coupling, which would split Tl 6p.", "The remaining notes are on the crystal's structure and ground state.", "The gap in r²SCAN is typically 20 to 30% too narrow, by our tests."], "values": {"filled_shells": {"Tl 6s": {"electrons_per_atom": 0.9, "centre_eV": -5.06, "lower_mark_eV": -9.9, "upper_mark_eV": -4.8}, "Tl 6p": {"electrons_per_atom": 0.8, "centre_eV": -2.39, "lower_mark_eV": -2.8, "upper_mark_eV": -1.6}, "Y 4d": {"electrons_per_atom": 1.2, "centre_eV": -1.94, "lower_mark_eV": -3.3, "upper_mark_eV": -1.0}, "O 2p": {"electrons_per_atom": 5.0, "centre_eV": -1.29, "lower_mark_eV": -2.6, "upper_mark_eV": -0.4}}, "shares_within_0.3_eV_of_the_valence_band_top_percent": {"O 2p": 92, "Y 4d": 2, "the rest": 6}, "shares_within_0.3_eV_of_the_conduction_band_bottom_percent": {"Tl 6s": 36, "O 2p": 22, "Y 4d": 9, "the rest": 33}, "shares_of_the_highest_filled_state_percent": {"O 2p": 94, "the rest": 6}, "shares_of_the_lowest_empty_state_percent": {"Tl 6s": 36, "O 2p": 17, "Y 4d": 10, "the rest": 38}}, "structure": {"cell": {"a": 6.77, "c": 16.578}, "sites": [["Na", "3a", 0, 0, 0], ["Na", "9e", 0.5, 0, 0], ["Tl", "3b", 0, 0, 0.5], ["Y", "9d", 0.5, 0, 0.5], ["O", "6c", 0, 0, 0.2367], ["O", "18h", 0.164, 0.836, 0.093]], "relaxed_in": "r²SCAN", "starting_structure": "a calculated one from the Alexandria database"}, "ground_state": {"method": "r²SCAN", "program": "our DFT code", "energy_above_hull_meV_per_atom": 23, "magnetic_order": "none"}, "run_times": {"this_property": ["Our DFT code, r²SCAN single point with density of states (16 atoms, 5×5×5 k-mesh, 10×10×10 k-mesh for the density of states): 15 s on 16 vCPUs (Intel Xeon)."]}}